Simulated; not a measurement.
{"formula": "Mn3Ge", "space_group": "I4/mmm", "property": "magnetic ground state among collinear orders", "method": {"name": "r²SCAN", "program": "dft", "known_error": "On metals of V to Ni other than oxides and halides in our tests, it told rightly whether a magnet has a net moment or is an antiferromagnet in 82 of 96, made strong magnets' net moments 14% too large on average, and gave moments to 13 of 22 that have no magnetic order. Its competing phases and elements may have used one too. Put on one zero, their energies agreed within 0.13 meV per atom in nine of ten, but about one magnetic run in fifty ended in another state."}, "notes": ["The moments are spins alone, and a site's is that within a sphere whose radius is about 0.4 of its atom's shortest bond.", "A label such as Mn1 counts that element's sites, in the structure's order.", "Moments that are too large can reverse the polarisation's sign, as they do in iron.", "In our tests r²SCAN made most magnetic metals' net moments too large, a few by over half. A weak moment can be several times too large, and even a large one may not be real.", "r²SCAN's large moments on Mn made several metals' volumes over 5% too large in our tests."], "caution": "Some of these results are doubtful; see the notes after them.", "values": {"magnetic_order": "ferrimagnetic", "kind_of_order_is_decided_in_this_method": true, "net_moment_μB_per_formula_unit": 1.17, "magnetisation_T": 0.27, "site_moments_μB": {"Mn1": -3.6, "Mn2": 2.48, "Ge": -0.08}, "spin_polarisation_at_fermi_level_percent": -57, "list_of_orders_from_another_structure_or_filling": [{"order": "the ground state's order (spins opposed in all of the Mn1–Mn2 pairs at 2.62 Å, none of the Mn2–Mn2 pairs at 2.65 Å and none at 3.64 Å)", "energy_meV_per_magnetic_atom": -228}, {"order": "spins opposed in half of the Mn1–Mn2 pairs at 2.62 Å, none of the Mn2–Mn2 pairs at 2.65 Å and all at 3.64 Å", "energy_meV_per_magnetic_atom": -154}, {"order": "spins opposed in half of the Mn1–Mn2 pairs at 2.62 Å, all of the Mn2–Mn2 pairs at 2.65 Å and none at 3.64 Å", "energy_meV_per_magnetic_atom": -104}, {"order": "parallel spins", "energy_meV_per_magnetic_atom": 0}]}, "measured": ["Measured: saturation magnetisation 0.09 T (D0_22, 298 K).", "Measured: saturation moment per atom 0.23 μB (D0_22, 298 K, composition Mn3.4Ge)."], "structure": {"cell": {"a": 3.754, "c": 7.286}, "sites": [["Mn", "2a", 0, 0, 0], ["Mn", "4d", 0, 0.5, 0.25], ["Ge", "2b", 0, 0, 0.5]], "relaxed_in": "r²SCAN", "starting_structure": "a calculated one from the Open Quantum Materials Database"}, "ground_state": {"method": "r²SCAN", "program": "dft", "energy_above_hull_meV_per_atom": 0}, "notes_on_the_results": {"notes": ["By their coarse meshes of k-points, the list's energies can be several meV off.", "The runs in the list of orders had another structure, spin state or filling of the orbitals than the ground state, so their energies don't measure the coupling of its spins.", "The polarisation is averaged over about 0.1 eV, and is negative since it favours the minority spin.", "Spins are opposed in all of the Mn1–Mn2 pairs at 2.62 Å and in none of the Mn2–Mn2 pairs at 2.65 Å.", "This is the lowest state found from 22 collinear starts. The list's distances and energies, per Mn, are from rougher runs with fewer k-points, on one structure close to the final one. With the two compared states relaxed and with the full k-points, this state lies 153 meV per Mn below parallel spins. The list leaves out further states, from −56 up.", "Parallel spins gain 31 meV per Mn when they are relaxed from the opposed order's symmetrised structure and larger moments. The comparison of the orders is with that state."]}}